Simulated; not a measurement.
{"material": "Pb(111) on Nb₂O₅(111) (B-type pentoxide structure)", "family": "metal films on oxides and halides", "design": {"metal": "Pb(111)", "substrate": "Nb2O5(111)"}, "interface": "Pb(111) on Nb₂O₅(111) (B-type pentoxide structure)", "metal_structure": "fcc", "model": "A clean film on a clean face, at 0 K. It is strained to a common cell with at least six of its atoms to a layer, and never to a smaller one or a multiple of that, even where the two lattices match, so it usually meets the face at many different sites. The work of adhesion is the work to part them, or twice the metal's surface energy if that is less. The contact angle follows from it by the Young–Dupré equation.", "method": "r²SCAN+rVV10 with PAW at 450 eV, in the DFT code. The learned potential PET-MAD searched for the face's reconstruction and the film's placing, and DFT relaxed the lowest that it found, with the ceramic's lower half held and the film's outer layers rigid. There is no dipole correction. Each material's crystal and surface energy, and an insulator's band edges, were calculated once beforehand, and aren't among this design's timed runs.", "check_against_measurements": {"summary": "The work of adhesion was compared with published wetting, mostly read at second hand (Harding 1970, Ogino 1973, Li 1992, Gladkikh 2015, and others). Nearly all is of liquid drops, whose works were divided by 0.78, the median ratio of the liquids' measured tensions to the calculated surface energies. On 46 pairs, changes were 0.73 J/m² off, against 0.84 for predicting none, but changes of substrate alone were no better than predicting none, and Fe, Co and Ni on silica came out about 1 J/m² too low. So the least change is supported only for a change of metal. A single contact angle, fitted to all pairs, does better, at 0.60. Pairs that reacted in the laboratory were left out, though some are allowed here, such as Ti on MgO. The angle was not scored, and the height and the barrier are unchecked. Three pairs that were found later, on Y₂O₃ and BaTiO₃, were missed by 0.4 to 0.6 J/m², and leave those figures nearly as they are. Only 16 of the listed crystals were compared, so the rest are unchecked, as are films of Sb, Bi and compounds.", "properties": {"work of adhesion": {"bar": "missed, with an error in a change of 0.73 J/m² where at most 0.45 was allowed, and 73% of signs right where 80% were needed", "least_change_taken_as_resolved": "0.8 J/m²"}}, "failed": {"a work of adhesion's change between two substrates": "an error in a change of 0.68 J/m², against a bar of 0.45 and 0.60 for predicting no change"}}, "known_limit": "The work to part is the strained film's, while the metal's surface energy is the unstrained one. The contact angle, the cap on the work of adhesion and any interface energy therefore mix the two, and may be biased where the strain changes the film's area by over 5%, as it does in this cell. The size of that bias wasn't calculated.", "warnings": ["A barrier below about 1 eV may be no barrier at all, since r²SCAN's Fermi level stops near its own conduction edge, which lies up to 0.8 eV below HSE06's.", "There is no Hubbard U, and no spin unless the metal is a magnet, so electrons that pass to the oxide's cations are poorly described."], "work_of_adhesion_J_per_m2": 0.41, "work_to_part_J_per_m2": 0.41, "work_to_part_before_sides_relax_J_per_m2": 0.5, "work_to_part_by_PET_MAD_J_per_m2": 0.27, "given_back_as_sides_relax_J_per_m2": {"film": 0.03, "ceramic": 0.07}, "contact_angle_degrees": 97, "metal_surface_energy_J_per_m2": 0.47, "ceramic_surface_energy_mean_of_both_faces_J_per_m2": 0.99, "first_layer_above_highest_ceramic_atom_angstrom": 2.41, "first_layer_to_nearest_ceramic_atom": {"Pb–O": {"least_angstrom": 2.56, "mean_angstrom": 3.09, "film_atoms": 10, "film_atoms_near_the_least": 4, "near_means_within_angstrom": 0.35}, "Pb–Nb": {"least_angstrom": 3.44, "mean_angstrom": 3.93, "film_atoms": 10, "film_atoms_near_the_least": 4, "near_means_within_angstrom": 0.35}}, "in_the_top_angstrom_of_a_cell_of_the_bare_face": "5 O and 2 Nb", "area_angstrom2": 100.8, "film_principal_strains": [0.0052, -0.0567], "angle_as_laid_between_film_shortest_in_plane_bond_and_face_shortest_repeat_degrees": 0.0, "k_mesh": [4, 2, 1], "electron_barrier_with_HSE06_edges_eV": 0.51, "ceramic_HSE06_gap_on_its_mesh_eV": 4.18, "barrier_range_over_the_middle_atoms_eV": 0.29, "barrier_definition": "The bulk's HSE06 conduction edge, lined up on the electrostatic potential at the slab's middle atoms, less the slab's r²SCAN+rVV10 Fermi level. The range is the span of those atoms' line-ups. That span is between single sites of a thin, relaxed slab, and isn't the mean's error. In 173 test designs the innermost atoms alone moved the mean by at most about 0.25 eV.", "bulk_HSE06_and_r2SCAN_edges_seconds_on_16_CPUs": 34, "crystals": ["Nb₂O₅ is indexed in C2/c, with a = 12.775 Å, b = 4.868 Å, c = 5.549 Å, β = 105.1°, as DFT relaxed it. It started from the Crystallography Open Database's entry 1528678, which PET-MAD relaxed first."], "structure_relaxed_by_PET_MAD": {"cell_angstrom": [[6.835, 0.0, 0.0], [-0.772, 14.743, 0.0], [0.0, 0.0, 32.106]], "elements": ["O", "O", "O", "O", "O", "O", "O", "O", "Nb", "Nb", "Nb", "Nb", "O", "O", "O", "O", "Nb", "Nb", "Nb", "Nb", "O", "O", "O", "O", "O", "O", "O", "O", "O", "O", "O", "O", "O", "O", "O", "O", "Nb", "Nb", "Nb", "Nb", "O", "O", "O", "O", "Nb", "Nb", "Nb", "Nb", "O", "O", "O", "O", "O", "O", "O", "O", "O", "O", "O", "O", "O", "O", "O", "O", "Nb", "Nb", "Nb", "Nb", "O", "O", "O", "O", "Nb", "Nb", "Nb", "Nb", "O", "O", "O", "O", "O", "O", "O", "O", "Pb", "Pb", "Pb", "Pb", "Pb", "Pb", "Pb", "Pb", "Pb", "Pb", "Pb", "Pb", "Pb", "Pb", "Pb", "Pb", "Pb", "Pb", "Pb", "Pb", "Pb", "Pb", "Pb", "Pb", "Pb", "Pb", "Pb", "Pb", "Pb", "Pb", "Pb", "Pb", "Pb", "Pb", "Pb", "Pb", "Pb", "Pb", "Pb", "Pb"], "positions_angstrom": [[2.577, 1.034, 5.5], [2.191, 8.405, 5.5], [-0.389, 14.46, 5.932], [-0.003, 7.089, 5.932], [0.567, 2.934, 6.226], [0.181, 10.305, 6.226], [4.447, 2.813, 6.386], [4.061, 10.184, 6.386], [2.459, 2.632, 6.434], [2.073, 10.003, 6.434], [2.106, 6.618, 6.453], [1.72, 13.99, 6.453], [2.406, 4.895, 5.97], [2.02, 12.266, 5.97], [5.759, 5.018, 7.196], [5.373, 12.39, 7.196], [5.933, 3.211, 7.415], [5.547, 10.582, 7.415], [5.808, 6.946, 7.417], [5.422, 14.318, 7.417], [3.912, 7.046, 7.075], [3.526, 14.417, 7.075], [1.11, 6.429, 7.998], [0.724, 13.801, 7.998], [2.33, 2.026, 8.12], [1.944, 9.398, 8.12], [6.578, 1.318, 8.31], [6.192, 8.69, 8.31], [0.539, 3.811, 9.027], [0.153, 11.182, 9.027], [4.784, 3.158, 9.089], [4.398, 10.53, 9.089], [5.743, 6.174, 9.51], [5.357, 13.545, 9.51], [2.858, 5.498, 9.834], [2.472, 12.87, 9.834], [0.945, 5.501, 9.843], [0.559, 12.872, 9.843], [1.108, 1.869, 9.9], [0.722, 9.241, 9.9], [1.449, 0.139, 10.266], [1.063, 7.511, 10.266], [4.326, 0.739, 10.394], [3.94, 8.11, 10.394], [4.304, 6.378, 10.748], [3.916, 13.75, 10.751], [4.431, 2.774, 10.79], [4.043, 10.147, 10.788], [2.508, 2.755, 10.821], [2.123, 10.126, 10.831], [6.462, 2.079, 11.212], [6.076, 9.455, 11.189], [0.601, 5.1, 11.603], [0.205, 12.477, 11.6], [4.843, 4.441, 11.671], [4.463, 11.812, 11.671], [5.643, 6.956, 12.38], [5.246, 14.337, 12.415], [3.039, 6.187, 12.548], [2.652, 13.543, 12.533], [4.236, 1.791, 12.686], [3.896, 9.17, 12.69], [1.426, 1.224, 13.642], [1.081, 8.592, 13.577], [6.398, 1.359, 13.228], [6.038, 8.719, 13.198], [6.307, 5.081, 13.236], [5.92, 12.437, 13.242], [6.469, 3.274, 13.523], [6.092, 10.625, 13.518], [2.936, 3.447, 14.613], [2.567, 10.767, 14.676], [3.253, 1.663, 14.212], [2.871, 9.013, 14.191], [2.93, 5.585, 14.211], [2.545, 12.951, 14.2], [0.923, 5.502, 14.344], [0.552, 12.824, 14.338], [4.827, 5.371, 14.477], [4.439, 12.701, 14.476], [5.359, 1.28, 14.806], [5.055, 8.555, 14.787], [2.43, 14.6, 15.13], [2.817, 7.255, 15.151], [9.752, 13.886, 17.877], [9.292, 7.838, 17.866], [11.173, 10.883, 17.744], [6.341, 13.75, 17.738], [8.976, 2.072, 17.806], [10.95, 4.91, 17.818], [5.753, 7.977, 17.149], [7.781, 10.754, 17.697], [5.603, 1.915, 17.307], [7.441, 5.016, 17.659], [8.005, 12.782, 20.639], [7.581, 6.859, 20.615], [9.506, 9.859, 20.596], [11.466, 12.78, 20.632], [7.269, 0.978, 20.529], [9.167, 3.967, 20.587], [11.053, 6.892, 20.655], [6.086, 9.793, 20.447], [10.701, 1.025, 20.672], [5.765, 3.924, 20.551], [6.625, 11.884, 23.746], [6.25, 5.986, 23.746], [8.146, 8.935, 23.746], [10.043, 11.884, 23.746], [5.875, 0.089, 23.746], [7.772, 3.038, 23.746], [9.668, 5.986, 23.746], [11.564, 8.935, 23.746], [9.293, 0.089, 23.746], [11.189, 3.038, 23.746], [10.168, 13.849, 26.606], [9.793, 7.952, 26.606], [11.689, 10.901, 26.606], [6.75, 13.849, 26.606], [9.418, 2.055, 26.606], [11.314, 5.004, 26.606], [6.375, 7.952, 26.606], [8.271, 10.901, 26.606], [6.0, 2.055, 26.606], [7.896, 5.004, 26.606]]}, "structure_relaxed_by_DFT": {"cell_angstrom": [[6.835, 0.0, 0.0], [-0.772, 14.743, 0.0], [0.0, 0.0, 32.106]], "elements": ["O", "O", "O", "O", "O", "O", "O", "O", "Nb", "Nb", "Nb", "Nb", "O", "O", "O", "O", "Nb", "Nb", "Nb", "Nb", "O", "O", "O", "O", "O", "O", "O", "O", "O", "O", "O", "O", "O", "O", "O", "O", "Nb", "Nb", "Nb", "Nb", "O", "O", "O", "O", "Nb", "Nb", "Nb", "Nb", "O", "O", "O", "O", "O", "O", "O", "O", "O", "O", "O", "O", "O", "O", "O", "O", "Nb", "Nb", "Nb", "Nb", "O", "O", "O", "O", "Nb", "Nb", "Nb", "Nb", "O", "O", "O", "O", "O", "O", "O", "O", "Pb", "Pb", "Pb", "Pb", "Pb", "Pb", "Pb", "Pb", "Pb", "Pb", "Pb", "Pb", "Pb", "Pb", "Pb", "Pb", "Pb", "Pb", "Pb", "Pb", "Pb", "Pb", "Pb", "Pb", "Pb", "Pb", "Pb", "Pb", "Pb", "Pb", "Pb", "Pb", "Pb", "Pb", "Pb", "Pb", "Pb", "Pb", "Pb", "Pb"], "positions_angstrom": [[2.577, 1.034, 5.5], [2.191, 8.405, 5.5], [-0.389, 14.46, 5.932], [-0.003, 7.089, 5.932], [0.567, 2.934, 6.226], [0.181, 10.305, 6.226], [4.447, 2.813, 6.386], [4.061, 10.184, 6.386], [2.459, 2.632, 6.434], [2.073, 10.003, 6.434], [2.106, 6.618, 6.453], [1.72, 13.99, 6.453], [2.406, 4.895, 5.97], [2.02, 12.266, 5.97], [5.759, 5.018, 7.196], [5.373, 12.39, 7.196], [5.933, 3.211, 7.415], [5.547, 10.582, 7.415], [5.808, 6.946, 7.417], [5.422, 14.318, 7.417], [3.912, 7.046, 7.075], [3.526, 14.417, 7.075], [1.11, 6.429, 7.998], [0.724, 13.801, 7.998], [2.33, 2.026, 8.12], [1.944, 9.398, 8.12], [6.578, 1.318, 8.31], [6.192, 8.69, 8.31], [0.539, 3.811, 9.027], [0.153, 11.182, 9.027], [4.784, 3.158, 9.089], [4.398, 10.53, 9.089], [5.743, 6.174, 9.51], [5.357, 13.545, 9.51], [2.858, 5.498, 9.834], [2.472, 12.87, 9.834], [0.945, 5.501, 9.843], [0.559, 12.872, 9.843], [1.108, 1.869, 9.9], [0.722, 9.241, 9.9], [1.449, 0.139, 10.266], [1.063, 7.511, 10.266], [4.326, 0.739, 10.394], [3.94, 8.11, 10.394], [4.299, 6.387, 10.766], [3.913, 13.758, 10.769], [4.433, 2.776, 10.811], [4.046, 10.15, 10.805], [2.51, 2.754, 10.816], [2.124, 10.129, 10.818], [6.47, 2.101, 11.156], [6.085, 9.473, 11.145], [0.593, 5.104, 11.582], [0.204, 12.479, 11.582], [4.849, 4.445, 11.644], [4.471, 11.812, 11.643], [5.632, 6.953, 12.338], [5.235, 14.325, 12.36], [3.033, 6.204, 12.481], [2.647, 13.543, 12.473], [4.301, 1.848, 12.696], [3.924, 9.214, 12.68], [1.428, 1.248, 13.594], [1.087, 8.623, 13.548], [6.378, 1.352, 13.226], [6.028, 8.711, 13.213], [6.274, 5.085, 13.244], [5.893, 12.443, 13.248], [6.476, 3.284, 13.519], [6.089, 10.639, 13.508], [2.857, 3.534, 14.456], [2.517, 10.842, 14.557], [3.197, 1.709, 14.209], [2.857, 9.055, 14.186], [2.89, 5.597, 14.157], [2.515, 12.967, 14.16], [0.88, 5.583, 14.306], [0.512, 12.898, 14.309], [4.801, 5.391, 14.44], [4.422, 12.732, 14.447], [5.415, 1.214, 14.783], [5.072, 8.531, 14.753], [2.42, 14.616, 15.051], [2.801, 7.269, 15.084], [9.836, 13.755, 17.709], [9.371, 7.841, 17.638], [11.278, 10.788, 17.469], [6.414, 13.763, 17.496], [9.075, 1.984, 17.5], [11.003, 4.903, 17.563], [5.935, 7.85, 17.367], [7.837, 10.787, 17.47], [5.611, 1.892, 17.247], [7.491, 4.896, 17.474], [8.11, 12.799, 20.43], [7.726, 6.899, 20.456], [9.647, 9.882, 20.37], [11.568, 12.795, 20.415], [7.386, 0.997, 20.305], [9.261, 3.952, 20.287], [11.19, 6.9, 20.446], [6.222, 9.818, 20.295], [10.848, 1.042, 20.47], [5.881, 3.948, 20.36], [6.504, 11.878, 23.397], [6.13, 5.981, 23.397], [8.026, 8.929, 23.397], [9.922, 11.878, 23.397], [5.755, 0.084, 23.397], [7.651, 3.032, 23.397], [9.547, 5.981, 23.397], [11.443, 8.929, 23.397], [9.172, 0.084, 23.397], [11.069, 3.032, 23.397], [10.047, 13.844, 26.258], [9.672, 7.946, 26.258], [11.568, 10.895, 26.258], [6.629, 13.844, 26.258], [9.297, 2.049, 26.258], [11.194, 4.998, 26.258], [6.254, 7.946, 26.258], [8.151, 10.895, 26.258], [5.88, 2.049, 26.258], [7.776, 4.998, 26.258]]}, "run_times": ["search of a film's placings with PET-MAD (124 atoms): 78 s on 16 vCPUs (AMD EPYC).", "r²SCAN+rVV10 relaxation of a slab, 5 runs (40 to 124 atoms): 33 to 504 s each on 16 vCPUs (AMD EPYC).", "r²SCAN+rVV10 levels of a slab (124 atoms): 113 s on 16 vCPUs (AMD EPYC)."]}